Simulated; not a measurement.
{"formula": "ScSnO2", "space_group": "R-3m", "property": "relaxed structure and formation energy", "method": {"name": "r²SCAN", "program": "dft", "known_error": "On oxides and halides in our tests, it missed measured formation enthalpies by 0.07 eV per atom and volumes by 1% on average. Its competing phases and elements may have used any of our builds. Put on one zero, their energies agreed within 0.13 meV per atom in nine of ten, but about one magnetic run in fifty ended in another state."}, "notes": ["A learned potential took the relaxation's first steps, and DFT finished it. No distortion of lower symmetry was looked for, except any that an order of spins or orbitals brings, so the crystal may be unstable against one.", "The values with spin–orbit coupling rest on a further run, with no atom moved. All the others leave it out.", "The hull is built from a list of measured and predicted phases of these elements, in the same method. Most of those were relaxed by a learned potential and then loosely by DFT, which in a few left the potential's cell as it was.", "In our tests the cohesive energies of 22 transition metals missed by 0.4 eV per atom on average, and a compound carries its elements' errors in proportion.", "The states at the Fermi level are averaged over about 0.1 eV.", "The formation energy is relative to hcp Sc (ferromagnetic in r²SCAN, unlike the real metal; the moments lower that metal by about 40 meV per Sc atom), grey Sn and O₂ molecules.", "Our list of phases has no other structure of this formula, so none was compared."], "values": {"formation_energy_eV_per_atom": -2.637, "energy_above_hull_meV_per_atom": 124, "cohesive_energy_eV_per_atom": 5.88, "band_gap_eV": 0.0, "states_at_fermi_level_per_eV_per_atom": 0.1, "unenhanced_sommerfeld_coefficient_mJ_per_K2_per_mol_of_atoms": 0.24, "density_g_per_cm3": 5.46, "volume_Å3_per_atom": 14.87, "magnetic_order": "none", "formation_energy_with_spin_orbit_eV_per_atom": -2.633, "band_gap_with_spin_orbit_eV": 0.0, "states_at_fermi_level_with_spin_orbit_per_eV_per_atom": 0.1, "dimensions_of_bonding": 3, "is_polar": false, "nearest_neighbours_Å": {"Sc–O": 2.13, "Sn–O": 2.3}, "neighbours": {"Sc": "6 O at 2.13 Å [ScO₆ octahedron, angles 82 to 98°]", "Sn": "2 O at 2.30 Å (180° apart)", "O": "3 Sc at 2.13 Å and 1 Sn at 2.30 Å"}, "shortest_distances_of_other_pairs_Å": {"Sc–Sc": 3.2, "Sn–Sn": 3.2, "Sc–Sn": 3.82}, "lowest_mixture_of_other_formulas": [{"formula": "Sc2O3", "space_group": "Ia-3", "share_of_atoms": 0.625, "formation_energy_eV_per_atom": -3.857, "structure_is_from": "the Materials Project"}, {"formula": "SnO2", "space_group": "P4_2/mnm", "share_of_atoms": 0.188, "formation_energy_eV_per_atom": -1.869, "structure_is_from": "the Materials Project"}, {"formula": "Sn", "share_of_atoms": 0.188}], "energy_above_that_mixture_meV_per_atom": 124}, "structure": {"cell": {"a": 3.204, "c": 20.072}, "sites": [["Sc", "3a", 0, 0, 0], ["Sn", "3b", 0, 0, 0.5], ["O", "6c", 0, 0, 0.3855]], "relaxed_in": "r²SCAN", "before_relaxation": {"source": "a calculated one from the Alexandria database", "space_group": "R-3m", "cell": {"a": 3.204, "c": 20.158}, "sites": [["Sc", "3a", 0, 0, 0], ["Sn", "3b", 0, 0, 0.5], ["O", "6c", 0, 0, 0.3856]]}}, "notes_on_the_results": {"notes": ["Through its 6 O, Sc shares edges with 6 Sc. That count leaves out Sn.", "No lower state came from starting with parallel spins."]}, "run_times": {"relaxation_and_ground_state": ["The learned potential PET-MAD, first guess at the structure, which DFT may not use (4 atoms): 9 s on 4 vCPUs (Intel Xeon).", "r²SCAN single point, 4 runs (4 atoms): from 3 s (432 k-points, light settings) to 9 s (432 k-points, spin-polarised, light settings) on 4 vCPUs, summing to 19 s.", "r²SCAN relaxation, 2 runs (4 atoms): 8 s (722 k-points, 6 steps) and 41 s (4,096 k-points, 5 steps) on 4 vCPUs (Intel Xeon).", "r²SCAN single point with band energies (4 atoms, 800 k-points, bands at 319 k-points): 8 s on 4 vCPUs (Intel Xeon 6975P-C).", "r²SCAN single point with density of states (4 atoms, 2,700 k-points): 5 s on 4 vCPUs (AMD EPYC 9R45).", "r²SCAN+SOC single point with density of states (4 atoms, 2,700 k-points): 3 s on one H100 GPU.", "Together these used 6.0 vCPU-minutes and 3 s of an H100."]}}